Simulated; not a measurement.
{"formula": "NdNi2P2", "space_group": "I4/mmm", "property": "orbital make-up of the electronic states", "method": {"name": "r²SCAN, with Löwdin's projections of the states", "program": "our DFT code", "known_error": "In our tests on 61 crystals, our DFT code and VASP agreed within 0.05 eV on a centre and 1 point on a share nine times in ten, but another choice of orbitals often changes a share by 10 to 60% of itself, and typically moves a centre by 0.1 eV, or by 0.3 for an early metal's d and 0.7 for a metal's p."}, "notes": ["Our DFT code projects the states on free atoms' orbitals, made orthogonal by Löwdin's method, and our own script averages over energy, so counts and shares are approximate.", "A shell's centre is the mean energy of the middle 80% of its filled states, over all its element's atoms, and its marks are the means around their 10% and 90% points. Its count includes its share of the bonds, so a formally empty shell has one too.", "Energies are from the Fermi level, and states are counted down to −12 eV, or −17 for Nd 5d and P 3p. A shell may have gaps between its marks, so its centre is a mean and needn't be a level. Weight in a distant band can pull a mark far out, and the centre too.", "Densities of states are of both spins, and are converged to about 5%, except beside narrow peaks and in dips. Those at the Fermi level are averaged over about 0.1 eV, so beside a steep edge they take in its tail.", "The rest of the states lies in shells that aren't named, such as most elements' outer s, or in no orbital, as between the atoms. Most metals' empty p shells aren't projected on, so their neighbours' counts and shares take in part of that weight.", "The d shell of Nd is wide enough to take in part of the neighbours' states, so its weight in the filled states and at the Fermi level can be too high.", "The remaining notes are on the crystal's structure and ground state.", "Nd is calculated as trivalent, with its 4f electrons held in the core, so their moment and levels are left out. Its PAW file is pslibrary's, regenerated with an added f projector that was set by agreement with VASP."], "values": {"filled_shells": {"Nd 5d": {"electrons_per_atom": 2.5, "centre_eV": null, "lower_mark_eV": null, "upper_mark_eV": -0.6}, "Ni 3d": {"electrons_per_atom": 8.9, "centre_eV": -2.38, "lower_mark_eV": -4.5, "upper_mark_eV": -0.8}, "P 3p": {"electrons_per_atom": 3.7, "centre_eV": -4.94, "lower_mark_eV": -7.0, "upper_mark_eV": -1.8}}, "states_at_the_fermi_level_per_eV_per_atom": 0.34, "mean_states_per_eV_per_atom_in_ranges_from_the_fermi_level": {"−1.5 to 0 eV": 0.72, "−0.3 to 0 eV": 0.38, "0 to 0.3 eV": 0.28, "0 to 1.5 eV": 0.34}, "shares_at_the_fermi_level_percent": {"Ni 3d": 49, "P 3p": 24, "Nd 5d": 19, "the rest": 8}, "states_at_the_fermi_level_per_eV_per_atom_of_its_element": {"Nd 5d": 0.32, "Ni 3d": 0.41, "P 3p": 0.2}}, "structure": {"cell": {"a": 3.943, "c": 9.492}, "sites": [["Nd", "2a", 0, 0, 0], ["Ni", "4d", 0, 0.5, 0.25], ["P", "4e", 0, 0, 0.3702]], "relaxed_in": "r²SCAN", "starting_structure": "a calculated one from the Materials Project"}, "ground_state": {"method": "r²SCAN", "program": "our DFT code", "energy_above_hull_meV_per_atom": 0, "magnetic_order_without_4f_moments": "none"}, "notes_on_the_results": {"notes": ["Part of Nd 5d lies far down, among the s bands, which pull its lower mark down to −10.1 eV, and can pull its centre too, which comes out at −3.54 eV, so neither is given as a value.", "Within 1.5 eV of the Fermi level the density of states, per eV and atom and averaged over about 0.1 eV, is highest (1.60) at −0.80 eV. It stays above half of that from −1.03 to −0.63 eV. Within 1.5 eV of the Fermi level it is lowest (0.21) at +0.35 eV."]}, "run_times": {"this_property": ["Our DFT code, r²SCAN single point with density of states (5 atoms, 10×10×10 k-mesh, 18×18×18 k-mesh for the density of states): 32 s on 4 vCPUs (AMD EPYC)."]}}